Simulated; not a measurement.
{"formula": "CaNi2(VO)2(PO4)4", "space_group": "Pmc2_1", "property": "relaxed structure and formation energy", "method": {"name": "r²SCAN+U (U = 2.4 eV on Ni and 1 eV on V)", "program": "dft", "known_error": "On oxides and halides with a U in our tests, it missed measured formation enthalpies by 0.03 eV per atom and volumes by 1% on average. Its competing phases and elements may have used any of our builds. Put on one zero, their energies agreed within 0.13 meV per atom in nine of ten, but about one magnetic run in fifty ended in another state."}, "notes": ["The hull is built from a list of measured and predicted phases of these elements, in the same method. Most of those were relaxed by a learned potential and then loosely by DFT, which in a few left the potential's cell as it was.", "The energies of the metals with a U, and of O₂, F₂ and Cl₂, each have a shift that is fitted to measured formation enthalpies.", "A label such as V1 counts that element's sites, in the structure's order.", "The formation energy is relative to fcc Ca, Ni's fitted energy, V's fitted energy, black P (measured enthalpies usually start from red P or else from white P, which lies higher) and O₂'s fitted energy.", "In our tests on oxides of divalent Mn or Ni, the gap in r²SCAN with a U was mostly too narrow, by up to 1.8 eV.", "r²SCAN+U can choose the wrong magnetic order, or give one to a crystal that really has none."], "caution": "Some of these results are doubtful; see the notes after them.", "values": {"formation_energy_eV_per_atom": -2.367, "energy_above_hull_meV_per_atom": 46, "band_gap_eV": 1.23, "gap_is_direct": false, "least_direct_gap_eV": 1.24, "density_g_per_cm3": 3.32, "volume_Å3_per_atom": 12.44, "magnetic_order": "ferromagnetic", "kind_of_order_is_decided_in_this_method": false, "net_moment_μB_per_formula_unit": 4.0, "dimensions_of_bonding": 3, "is_polar": true, "nearest_neighbours_Å": {"P–O": 1.5, "V–O": 1.66, "Ni–O": 1.94, "Ca–O": 2.25}, "neighbours": {"Ca": "10 O (5 at 2.25 to 2.50 and 5 at 2.87 to 3.34 Å) [3 more O at 3.69 to 3.78 Å]", "Ni": "6 O at 1.94 to 2.13 Å [NiO₆ octahedron, angles 78 to 101°]", "V1": "6 O (5 at 1.66 to 1.91 and 1 at 2.14 Å) [VO₆ octahedron, uneven bonds, angles 72 to 100°]", "V2": "6 O at 1.66 to 2.08 Å [VO₆ octahedron, uneven bonds, angles 73 to 101°]", "P1, P2, P3 and P4": "4 O at 1.50 to 1.62 Å", "O1": "1 P at 1.53 Å, 2 Ni at 2.13 Å and 1 Ca at 2.87 Å", "O2 and O11": "1 P at 1.55 to 1.56 Å, 1 V at 1.97 to 2.14 Å and 1 Ca at 2.25 to 2.50 Å", "O3, O6, O8 and O14": "1 P at 1.51 to 1.60 Å and 1 V at 1.82 to 1.91 Å (P–O–V 98 to 173°)", "O4 and O7": "1 V at 1.66 Å and 2 Ni at 2.12 to 2.13 Å", "O5": "1 P at 1.62 Å, 1 V at 1.82 Å (P–O–V 101°) and 1 Ca at 3.20 Å", "O9": "1 P at 1.52 Å and 1 V at 2.08 Å (P–O–V 92°)", "O10": "1 P at 1.52 Å and 2 Ni at 2.03 Å", "O12": "1 P at 1.50 Å and 1 Ni at 1.94 Å (P–O–Ni 131°)", "O13": "1 P at 1.52 Å, 1 Ni at 2.03 Å (P–O–Ni 132°) and 1 Ca at 2.28 Å"}, "shortest_distances_of_other_pairs_Å": {"Ni–Ni": 3.11, "Ca–P": 3.18, "Ni–V": 3.45, "Ca–Ni": 3.61, "Ca–V": 3.93}, "lowest_mixture_of_other_formulas": [{"formula": "CaNi3(P2O7)2", "space_group": "P2_1/c", "share_of_atoms": 0.466, "formation_energy_eV_per_atom": -2.362, "structure_is_from": "the Materials Project"}, {"formula": "VO(PO4)", "space_group": "P4/n", "share_of_atoms": 0.333, "formation_energy_eV_per_atom": -2.397, "structure_is_from": "the Materials Project"}, {"formula": "CaVO2(PO4)", "space_group": "P2_1/c", "share_of_atoms": 0.143, "formation_energy_eV_per_atom": -2.787, "structure_is_by_analogy": true}, {"formula": "Ni2V2O7", "space_group": "P2_1/c", "share_of_atoms": 0.058, "formation_energy_eV_per_atom": -1.987, "structure_is_from": "the Materials Project"}], "energy_above_that_mixture_meV_per_atom": 46}, "structure": {"cell": {"a": 6.307, "b": 7.772, "c": 13.703}, "sites": [["Ca", "2a", 0, 0.0893, 0.0037], ["Ni", "4c", 0.2532, 0.2577, 0.2197], ["V", "2a", 0, 0.4089, 0.6015], ["V", "2b", 0.5, 0.0895, 0.8324], ["P", "2a", 0, 0.0912, 0.7718], ["P", "2a", 0, 0.3299, 0.4122], ["P", "2b", 0.5, 0.1783, 0.0163], ["P", "2b", 0.5, 0.4, 0.661], ["O", "2a", 0, 0.077, 0.2133], ["O", "2a", 0, 0.2001, 0.4993], ["O", "2a", 0, 0.245, 0.7045], ["O", "2a", 0, 0.4104, 0.1662], ["O", "2a", 0, 0.4988, 0.9792], ["O", "2b", 0.5, 0.0004, 0.4587], ["O", "2b", 0.5, 0.0899, 0.2668], ["O", "2b", 0.5, 0.2481, 0.7344], ["O", "2b", 0.5, 0.2976, 0.9282], ["O", "2b", 0.5, 0.4257, 0.2117], ["O", "4c", 0.1894, 0.0983, 0.8435], ["O", "4c", 0.2014, 0.3229, 0.3541], ["O", "4c", 0.3002, 0.186, 0.0786], ["O", "4c", 0.3005, 0.3823, 0.5985]], "relaxed_in": "r²SCAN+U (U = 2.4 eV on Ni and 1 eV on V)", "before_relaxation": {"source": "a calculated one from the Materials Project", "space_group": "Pmc2_1", "cell": {"a": 6.403, "b": 7.552, "c": 13.99}, "sites": [["Ca", "2a", 0, 0.1263, 0], ["Ni", "4c", 0.2523, 0.2547, 0.2216], ["V", "2a", 0, 0.4041, 0.5958], ["V", "2b", 0.5, 0.0982, 0.8386], ["P", "2a", 0, 0.0998, 0.7775], ["P", "2a", 0, 0.3584, 0.406], ["P", "2b", 0.5, 0.1398, 0.026], ["P", "2b", 0.5, 0.3994, 0.6556], ["O", "2a", 0, 0.0834, 0.2307], ["O", "2a", 0, 0.2154, 0.4895], ["O", "2a", 0, 0.2442, 0.7017], ["O", "2a", 0, 0.3997, 0.1568], ["O", "2a", 0, 0.4709, 0.9766], ["O", "2b", 0.5, 0.0297, 0.4587], ["O", "2b", 0.5, 0.0936, 0.2764], ["O", "2b", 0.5, 0.254, 0.7347], ["O", "2b", 0.5, 0.2817, 0.9451], ["O", "2b", 0.5, 0.4157, 0.2004], ["O", "4c", 0.1889, 0.1187, 0.8472], ["O", "4c", 0.1999, 0.3576, 0.3488], ["O", "4c", 0.3016, 0.1423, 0.0872], ["O", "4c", 0.3017, 0.3773, 0.5944]]}}, "notes_on_the_results": {"notes": ["DFT reaches this structure both by itself and after a learned potential has taken the relaxation's first steps. No distortion of lower symmetry was looked for, except any that an order of spins or orbitals brings, so the crystal may be unstable against one.", "Through its 10 O, Ca shares faces with 2 Ni, edges with 3 V and 3 P, and corners with 2 Ca, 1 V and 3 P. Through its 6 O, Ni shares a face with 1 Ca, edges with 2 Ni, and corners with 2 V and 4 P. Through its 6 O, V1 shares edges with 1 Ca and 1 P, and corners with 1 Ca, 2 Ni and 3 P. Through its 6 O, V2 shares edges with 2 Ca and 1 P, and corners with 2 Ni and 3 P. Through its 4 O, each P shares edges with 0 to 2 Ca and 0 to 1 V, and corners with 0 to 2 Ca, 2 Ni and 0 to 3 V.", "No other structure of this formula was found to lie lower.", "The magnetic order is undecided, since the lowest states are too close to rank with confidence.", "The gap depends on the order: in r²SCAN+U and on the same k-points, another state, with opposed spins and no net moment, has a gap that is 0.05 eV wider.", "Occupations of the d shells' natural orbitals, out of 1 for each spin, with U = 2.4 eV on Ni and 1 eV on V: Ni, majority 1.00 × 3, 0.99, 0.98 and minority 1.00 × 2, 0.99, 0.14, 0.10; V1, majority 0.39, 0.34, 0.31, 0.29, 0.27 and minority 0.37, 0.33, 0.29, 0.26, 0.23; V2, majority 0.39, 0.34, 0.32, 0.31, 0.25 and minority 0.38, 0.33, 0.30, 0.25, 0.23.", "The band gap is indirect, from Γ to the zone-boundary point k = (0, 0.5, 0). Both edges of the gap belong to the majority spin. The least direct gap within one spin lies at the zone-boundary point k = (0, 0.5, 0). Here k is in the reciprocal axes of the conventional cell."]}, "run_times": {"relaxation_and_ground_state": ["The learned potential PET-OMat, first guess at the structure, which DFT may not use (54 atoms): 33 s on 4 vCPUs (AMD EPYC).", "r²SCAN+U single point, 38 runs: from 15 s (54 atoms, 12 k-points, spin-polarised, light settings) to 3.4 min (108 atoms, 32 k-points, spin-polarised) on 16 vCPUs (AMD EPYC), summing to 31 min.", "r²SCAN+U single point (54 atoms, 12 k-points, light settings): 24 s on 4 vCPUs (AMD EPYC).", "r²SCAN+U relaxation, 4 runs (54 atoms): from 26 s (36 k-points, 2 steps) to 81 s (18 k-points, spin-polarised, 10 steps) on 16 vCPUs (AMD EPYC), summing to 3.9 min.", "r²SCAN+U single point with band energies, 2 runs (54 atoms, 64 k-points, spin-polarised): 77 s (bands at 16 k-points) and 1.7 min (bands at 36 k-points) on 16 vCPUs (AMD EPYC).", "Together these used 10 vCPU-hours."]}}